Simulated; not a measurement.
{"formula": "Ca2Ta2O7", "space_group": "Fd-3m", "property": "barrier to an ion's migration", "of": {"ion": "Ca", "charge": 2, "mechanism": "vacancy", "path": "the easiest"}, "method": {"name": "HSE06 in a supercell, on paths from nudged elastic bands in the learned potential PET-MAD", "program": "The DFT code, with UPET 0.3.1 and ASE 3.30 for the paths", "known_error": "In our tests on 21 barriers of charged defects in insulators, nearly all of them vacancies, HSE06 missed the measured one by 0.16 eV on average and was too low in 17, where r²SCAN missed by 0.13 eV."}, "notes": ["The barrier is the least energy, above the lowest form of one isolated vacancy, at which the hops that were found join into an endless path. The energy to make the vacancy, its binding to other defects, and zero-point motion are left out.", "The supercell has 88 atoms and repeats every 10.4 Å, with the crystal's lattice held. The vacancy is made by removing Ca²⁺, against a uniform background charge, so no polaron goes with it. The lattice is r²SCAN's, and HSE06's own could give another barrier. The potential has no notion of charge, so its own energies may be those of another charge.", "The potential's own figures and the size corrections come from structures that the learned potential PET-MAD relaxed and DFT didn't. The potential was trained on r²SCAN, and has no notion of charge.", "Each energy has its own size correction, for the strain between the defect and its periodic copies, which the potential finds in a cell of 176 atoms. By a sum over point charges, the charge's interaction with its copies makes the barrier too high by about 0.5 eV divided by the static permittivity, which wasn't calculated.", "HSE06 samples the supercell's whole zone with one special k-point.", "The search follows a limited number of forms and hops, and can miss a lower path.", "Fixed settings of the search for hops, unless a run says otherwise: BFGS relaxes the defect's forms to 0.015 eV/Å or for 150 steps, whichever comes first. Each hop is first relaxed halfway along, in up to 5 of the roomiest ways past the atoms in between. Only hops that may bear on a barrier, and a few more, get a band, by one of those ways. Another way gets one only if its middle lies below that band's top, so a lower way can be missed. A band starts with 5 to 9 images between its ends, and has springs of 1 eV/Å² and the improved tangent. FIRE moves it to 0.3 eV/Å or for 25 steps, and then, with its top image climbing and looser limits for the others, to 0.04 eV/Å or for 80 steps. A band that passes a resting place is split there. A top image that hasn't settled is then moved on its own, by BFGS. A hop is given up if its ends relax to other places, if over 0.12 eV/Å is left on its top image, or if an atom jumps over 2.2 Å between images. In a larger cell BFGS relaxes each form and saddle to 0.01 eV/Å or for 110 steps, with a saddle kept from moving along its band. Any band still running 120 minutes into the search is stopped, and so is any relaxation at 180 minutes.", "Fixed settings of DFT's correction of a hop: it takes up to 10 quasi-Newton steps, which start from the potential's force constants and move no atom over 0.2 Å. They end once the next is predicted to change the energy by under 0.02 eV, or 0.06 after the last that is allowed, and that change is added. A saddle whose first forces reach 0.15 eV/Å (rms) is also tested by a step off it, if any step is left. HSE06 takes its own such steps after the semilocal functional's, from that one's geometry and force constants wherever it has settled the cell.", "The values leave out spin–orbit coupling.", "The remaining notes are on the crystal's structure and ground state.", "A real form can lie above another if it is made at high pressure or temperature. DFT can also misrank two forms, as r²SCAN puts rutile above anatase, and hcp Co above bcc.", "The gap in r²SCAN is typically 20 to 30% too narrow, by our tests."], "values": {"barrier_eV": 2.05, "path_crosses_the_crystal": "in all three directions", "hops_calculated_in_DFT": [{"between": "two Ca sites", "length_Å": 3.69, "direction": "along ⟨110⟩", "saddle_above_the_lowest_form_eV": 2.05}], "neighbours_of_the_moving_ion": {"at_the_limiting_saddle": "2 O at 1.99 to 2.23 Å", "nearest_other_atom_there": "O at 2.45 Å", "nearest_O_there_had_they_not_moved": "1.52 to 2.01 Å", "nearest_O_when_it_is_on_its_lattice_site": "2 at 2.26 Å"}, "size_correction_in_the_barrier_eV": -0.06, "by_the_learned_potential_alone": {"barrier_eV": 2.15, "energies_along_the_limiting_hop_without_size_correction_eV": [0.0, 0.38, 1.26, 1.97, 2.2, 2.02, 1.32, 0.41, 0.01], "limiting_hop_bows_by_Å": 0.7}}, "structure": {"origin_choice": 2, "cell": {"a": 10.432}, "sites": [["Ca", "16c", 0, 0, 0], ["Ta", "16d", 0.5, 0.5, 0.5], ["O", "8a", 0.125, 0.125, 0.125], ["O", "48f", 0.4326, 0.125, 0.125]], "relaxed_in": "r²SCAN", "starting_structure": "a measured one from the Crystallography Open Database"}, "ground_state": {"method": "r²SCAN", "program": "dft", "energy_above_hull_meV_per_atom": 15, "magnetic_order": "none"}, "notes_on_the_results": {"notes": ["For comparison, r²SCAN by the DFT code puts the limiting saddle 2.12 eV above the same form of the vacancy, with the same correction for the cell's size, where HSE06 has 2.05.", "On the vacancy as r²SCAN had relaxed it, HSE06 found forces of 0.08 eV/Å (rms), and took 1 step, which moved atoms by up to 0.02 Å. On the saddle as r²SCAN had relaxed it, HSE06 found forces of 0.11 eV/Å (rms), and took 1 step, which moved atoms by up to 0.03 Å.", "In the supercell the potential has 2.20 eV for the saddle that limits its own easiest path, and on the same structures, with no atom moved, a second potential, PET-OMat, has 2.12 eV.", "The remaining notes are on the crystal's structure and ground state.", "The crystal lies 15 meV per atom above another structure of this formula, one built by analogy with a form of Ca₂Nb₂O₇, in space group P2_1."]}, "run_times": {"this_property": ["HSE06 single point, 5 runs: from 12 s (22 atoms, 16 k-points) to 72 s (87 atoms, 1 k-point, charged cell) on 16 vCPUs (AMD EPYC), summing to 4.1 min.", "r²SCAN single point, 7 runs: from 5 s (22 atoms, 16 k-points) to 34 s (87 atoms, 1 k-point, charged cell) on 4 vCPUs (AMD EPYC), summing to 2.8 min.", "The learned potential PET-MAD, relaxations and nudged elastic bands for a vacancy's hops, then single points of the smaller cell in PET-OMat (87 atoms, at least 1 path, minima and saddles relaxed again with 175 atoms): 2.2 min on 16 vCPUs (AMD EPYC).", "The learned potential PET-MAD, finite-difference Hessian to precondition DFT's steps, 2 runs (87 atoms): 1.7 to 1.8 min each on 4 vCPUs (AMD EPYC).", "Together these used 2.1 vCPU-hours."]}}